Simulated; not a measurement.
{"formula": "LaRhGa5", "space_group": "P4/mmm", "property": "relaxed structure and formation energy", "method": {"name": "r²SCAN", "program": "dft", "known_error": "On alloys and other crystals with few anions or none in our tests, it missed measured formation enthalpies by 0.05 eV per atom and volumes by 1.5% on average. Its competing phases and elements may have used any of our builds. Put on one zero, their energies agreed within 0.13 meV per atom in nine of ten, but about one magnetic run in fifty ended in another state."}, "notes": ["A learned potential took the relaxation's first steps, and DFT finished it. No distortion of lower symmetry was looked for, except any that an order of spins or orbitals brings, so the crystal may be unstable against one.", "The hull is built from a list of measured and predicted phases of these elements, in the same method. Most of those were relaxed by a learned potential and then loosely by DFT, which in a few left the potential's cell as it was.", "In our tests the cohesive energies of 22 transition metals missed by 0.4 eV per atom on average, and a compound carries its elements' errors in proportion.", "The states at the Fermi level are averaged over about 0.1 eV.", "A label such as Ga1 counts that element's sites, in the structure's order.", "The formation energy is relative to double hcp La, fcc Rh and α-Ga.", "Our list of phases has no other structure of this formula, so none was compared."], "structure": {"cell": {"a": 4.398, "c": 7.03}, "sites": [["La", "1a", 0, 0, 0], ["Rh", "1b", 0, 0, 0.5], ["Ga", "1c", 0.5, 0.5, 0], ["Ga", "4i", 0, 0.5, 0.3133]], "relaxed_in": "r²SCAN", "before_relaxation": {"source": "a calculated one from the Open Quantum Materials Database", "space_group": "P4/mmm", "cell": {"a": 4.427, "c": 7.07}, "sites": [["La", "1a", 0, 0, 0], ["Rh", "1b", 0, 0, 0.5], ["Ga", "1c", 0.5, 0.5, 0], ["Ga", "4i", 0, 0.5, 0.3104]]}}, "values": {"formation_energy_eV_per_atom": -0.591, "energy_above_hull_meV_per_atom": 73, "cohesive_energy_eV_per_atom": 3.96, "band_gap_eV": 0.0, "states_at_fermi_level_per_eV_per_atom": 0.3, "unenhanced_sommerfeld_coefficient_mJ_per_K2_per_mol_of_atoms": 0.7, "density_g_per_cm3": 7.21, "volume_Å3_per_atom": 19.43, "magnetic_order": "none", "dimensions_of_bonding": 3, "is_polar": false, "nearest_neighbours_Å": {"Rh–Ga": 2.56, "La–Ga": 3.11}, "neighbours": {"La": "12 Ga at 3.11 Å and 2 Rh at 3.52 Å", "Rh": "8 Ga at 2.56 Å and 2 La at 3.52 Å", "Ga1": "4 La at 3.11 Å and 8 Ga at 3.11 Å [cuboctahedron]", "Ga2": "2 Rh at 2.56 Å, 7 Ga (1 at 2.62 and 6 at 3.11 Å) and 2 La at 3.11 Å"}, "lowest_mixture_of_other_formulas": [{"formula": "La2RhGa10", "space_group": "I4/mmm", "share_of_atoms": 0.571, "formation_energy_eV_per_atom": -0.608, "structure_is_by_analogy": true}, {"formula": "La2Rh3Ga9", "space_group": "Cmcm", "share_of_atoms": 0.385, "formation_energy_eV_per_atom": -0.75, "structure_is_by_analogy": true}, {"formula": "Rh3Ga5", "space_group": "P-1", "share_of_atoms": 0.044, "formation_energy_eV_per_atom": -0.633, "structure_is_from": "the Materials Project"}], "energy_above_that_mixture_meV_per_atom": 73}, "notes_on_the_results": {"notes": ["The relaxed crystal is itself among the listed phases, one built by analogy with a form of LaRhIn₅.", "No lower state came from starting with parallel or opposed spins."]}, "run_times": {"relaxation_and_ground_state": ["The learned potential PET-MAD, first guess at the structure, which DFT may not use (7 atoms): 13 s on 4 vCPUs (AMD EPYC).", "r²SCAN single point, 8 runs: from 7 s (7 atoms, 256 k-points, light settings) to 16 s (14 atoms, 128 k-points, spin-polarised, light settings) on 4 vCPUs (AMD EPYC), summing to 91 s.", "r²SCAN single point (14 atoms, 128 k-points, spin-polarised, light settings): 8 s on 16 vCPUs (AMD EPYC).", "r²SCAN relaxation (7 atoms, 294 k-points, 5 steps): 11 s on 4 vCPUs (AMD EPYC).", "r²SCAN single point with band energies (7 atoms, 384 k-points, bands at 165 k-points): 14 s on 4 vCPUs (AMD EPYC).", "Together these used 11 vCPU-minutes."]}}